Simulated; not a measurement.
{"formula": "Pb4(BO3)2(SO4)", "space_group": "P2_1/c", "property": "relaxed structure and ground state", "method": {"name": "AM05", "program": "VASP 6.6.1", "in_general": "The crystal is relaxed with density functional theory in VASP, a plane-wave PAW code, using AM05, a GGA functional, with spin. DFT starts from a learned potential's guess (PET-MAD or PET-OMat) where that lies near the starting structure, and from the starting structure too where the guess goes far. A few collinear magnetic orders are tried wherever a moment survives, and the relaxation keeps the starting symmetry unless such an order lowers it. All this is at 0 K, for perfectly ordered crystals, without zero-point energy, spin–orbit coupling, a Hubbard U or long-range dispersion forces. VASP gives the energies, forces and stresses, and our own optimiser moves the atoms and the cell, with the stress corrected for the finite cutoff.", "caveats": ["Spin–orbit coupling, which is left out, may narrow this gap. In our tests on 186 insulators with lead, pooled over methods from PBE and r²SCAN to hybrids and G₀W₀, it took 0.3 eV off the gap in the median, and up to 1.4."]}, "structure": {"cell": {"a": 6.997, "b": 16.092, "c": 9.622, "beta": 109.11}, "sites": [["Pb", "4e", 0.0029, 0.1879, 0.4251], ["Pb", "4e", 0.1375, 0.0626, 0.7903], ["Pb", "4e", 0.3479, 0.0658, 0.2018], ["Pb", "4e", 0.4628, 0.6664, 0.9151], ["B", "4e", 0.2079, 0.2436, 0.2299], ["B", "4e", 0.2683, 0.5019, 0.9997], ["S", "4e", 0.2866, 0.6282, 0.5097], ["O", "4e", 0.0659, 0.2034, 0.7525], ["O", "4e", 0.0924, 0.5915, 0.5096], ["O", "4e", 0.1836, 0.512, 0.8484], ["O", "4e", 0.2321, 0.0691, 0.5694], ["O", "4e", 0.259, 0.2445, 0.1041], ["O", "4e", 0.2846, 0.1807, 0.3336], ["O", "4e", 0.2889, 0.72, 0.5361], ["O", "4e", 0.317, 0.6118, 0.3661], ["O", "4e", 0.3931, 0.5642, 0.078], ["O", "4e", 0.4562, 0.5909, 0.6334]], "relaxed_in": "AM05", "starting_structure": "a measured one from the Crystallography Open Database", "before_relaxation": {"space_group": "P2_1/c", "cell": {"a": 6.936, "b": 15.878, "c": 9.605, "beta": 110.77}, "sites": [["Pb", "4e", 0.0065, 0.1779, 0.4249], ["Pb", "4e", 0.1447, 0.0603, 0.7964], ["Pb", "4e", 0.3497, 0.0714, 0.2047], ["Pb", "4e", 0.4379, 0.6756, 0.9053], ["B", "4e", 0.2041, 0.2479, 0.2257], ["B", "4e", 0.263, 0.5039, 0.9989], ["S", "4e", 0.2847, 0.6338, 0.512], ["O", "4e", 0.0576, 0.1973, 0.7388], ["O", "4e", 0.0853, 0.5986, 0.4966], ["O", "4e", 0.1791, 0.5066, 0.8438], ["O", "4e", 0.2309, 0.0648, 0.5754], ["O", "4e", 0.2607, 0.2471, 0.1042], ["O", "4e", 0.2796, 0.1848, 0.3329], ["O", "4e", 0.2956, 0.7232, 0.5596], ["O", "4e", 0.3177, 0.631, 0.369], ["O", "4e", 0.3844, 0.5701, 0.0724], ["O", "4e", 0.4489, 0.589, 0.6284]]}}, "values": {"volume_Å3_per_atom": 15.05, "density_g_per_cm3": 6.76, "band_gap_eV": 3.09, "least_direct_gap_eV": 3.14, "magnetic_order": "none"}, "measured": ["Measured at 294 K: a = 6.936 Å, b = 15.878 Å, c = 9.605 Å and β = 110.77° (Ruan et al., Journal of Solid State Chemistry, 2018; COD 1561146). The relaxed volume is 3.5% larger. In the measured cell, the relaxed fractional coordinates put the farthest atom 0.31 Å from its measured place."], "notes_on_the_results": {"notes": ["Relaxed Pb₄(BO₃)₂(SO₄): space group P2_1/c, 68 atoms in the primitive cell, 15.05 Å³ per atom, 6.76 g/cm³", "Neighbours: Pb1 has 5 O at 2.31 to 2.65 Å [1 more O at 3.04 Å]. Pb2 has 5 O (3 at 2.32 to 2.43 and 2 at 2.73 to 2.92 Å) [1 more O at 3.06 Å]. Pb3 has 5 O (3 at 2.29 to 2.44 and 2 at 2.73 to 2.77 Å) [2 more O at 3.03 to 3.11 Å]. Pb4 has 6 O at 2.43 to 2.96 Å [1 more O at 3.09 Å]. B1 and B2 have 3 O at 1.37 to 1.40 Å. S has 4 O (1 at 1.48, 1 at 1.49 and 2 at 1.50 Å). O1, O3, O5 and O9 have 1 B at 1.37 to 1.39 Å and 2 Pb at 2.29 to 2.55 Å. O2 and O8 have 1 S at 1.48 to 1.49 Å and 1 Pb at 2.73 to 2.92 Å (S–O–Pb 132 to 140°). O4 and O6 have 1 B at 1.39 to 1.40 Å and 3 Pb at 2.36 to 2.61 Å. O7 has 1 S at 1.50 Å and 2 Pb at 2.65 and 2.66 Å. O10 has 1 S at 1.50 Å and 3 Pb (1 at 2.73, 1 at 2.77 and 1 at 2.96 Å). The shortest Pb–B distance is 2.86 Å and Pb–Pb 3.56 Å.", "Elemental S couldn't be calculated in AM05, so there is no formation energy.", "Elemental O couldn't be calculated in AM05, so there is no formation energy.", "Magnetism: no moments survive from a start with parallel spins.", "Band gap (AM05): 3.09 eV, indirect, from the zone-boundary point k = (0, 0.5, 0.5) to Γ. The least direct gap is 3.14 eV, at Γ. Spin–orbit coupling, which is left out, may narrow this gap. In our tests on 186 insulators with lead, pooled over methods from PBE and r²SCAN to hybrids and G₀W₀, it took 0.3 eV off the gap in the median, and up to 1.4. Here k is in the reciprocal axes of the conventional cell."]}, "run_times": {"this_calculation": ["The learned potential PET-MAD, first guess at the structure, which DFT may not use (68 atoms): 17 s on 4 vCPUs (Intel Xeon).", "VASP, AM05 single point (68 atoms, 6 k-points, spin-polarised, light settings): 9.8 min on 32 vCPUs (AMD EPYC).", "The learned potential PET-OMat, finite-difference Hessian to precondition DFT's relaxation, 2 runs (68 atoms): 21 to 24 s each on 4 vCPUs (Intel Xeon).", "VASP, AM05 relaxation, 2 runs (68 atoms): 51 min (6 k-points, 9 steps) and 53 min (24 k-points, 3 steps) on 32 vCPUs (AMD EPYC).", "VASP, AM05 single point with band energies (68 atoms, 12 k-points, bands at 74 k-points): 74 min on 32 vCPUs (AMD EPYC).", "Together these used 100 vCPU-hours."]}}